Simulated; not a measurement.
{"formula": "Cs2AgAlCl6", "space_group": "P-3m1", "property": "orbital make-up of the electronic states", "method": {"name": "r²SCAN+rVV10, with Löwdin's projections of the states", "program": "our DFT code", "known_error": "In our tests on 61 crystals, our DFT code and VASP agreed within 0.05 eV on a centre and 1 point on a share nine times in ten, but another choice of orbitals often changes a share by 10 to 60% of itself, and typically moves a centre by 0.1 eV, or by 0.3 for an early metal's d and 0.7 for a metal's p."}, "notes": ["Our DFT code projects the states on free atoms' orbitals, made orthogonal by Löwdin's method, and our own script averages over energy, so counts and shares are approximate.", "A shell's centre is the mean energy of the middle 80% of its filled states, over all its element's atoms, and its marks are the means around their 10% and 90% points. Its count includes its share of the bonds, so a formally empty shell has one too.", "Energies are from the valence-band top, and states are counted down to −12 eV, or −17 for Cs 5p, Al 3p and Cl 3p. A shell may have gaps between its marks, so its centre is a mean and needn't be a level. Weight in a distant band can pull a mark far out, and the centre too.", "The shares of the highest filled and the lowest empty state are means over any states that are degenerate with them. Those within 0.3 eV can differ, since a flatter band nearby can outweigh that state.", "The empty d shell of Cs isn't projected on, so the other atoms' shares take in part of that weight.", "These states are calculated without spin–orbit coupling, which would split Cs 5p.", "The remaining notes are on the crystal's structure and ground state.", "r²SCAN+rVV10 puts Cu's and Ag's filled d levels too high, so such a compound's gap is typically 1 to 2 eV too narrow, and can close."], "caution": "Some of these results are doubtful; see the notes after them.", "values": {"filled_shells": {"Cs 5p": {"electrons_per_atom": 6.0, "centre_eV": -7.11, "lower_mark_eV": -7.2, "upper_mark_eV": -6.8}, "Ag 4d": {"electrons_per_atom": 9.9, "centre_eV": -1.75, "lower_mark_eV": -3.5, "upper_mark_eV": -0.1}, "Al 3p": {"electrons_per_atom": 1.6, "centre_eV": null, "lower_mark_eV": null, "upper_mark_eV": -3.8}, "Cl 3p": {"electrons_per_atom": 5.6, "centre_eV": -2.57, "lower_mark_eV": -4.4, "upper_mark_eV": -1.1}}, "shares_within_0.3_eV_of_the_valence_band_top_percent": {"Cl 3p": 50, "Ag 4d": 49, "the rest": 2}, "shares_within_0.3_eV_of_the_conduction_band_bottom_percent": {"Cl 3p": 12, "the rest": 88}, "shares_of_the_highest_filled_state_percent": {"Cl 3p": 54, "Ag 4d": 45, "the rest": 1}, "shares_of_the_lowest_empty_state_percent": {"Cl 3p": 9, "the rest": 91}}, "structure": {"cell": {"a": 7.08, "c": 6.44}, "sites": [["Cs", "2d", "1/3", "2/3", 0.2431], ["Ag", "1a", 0, 0, 0], ["Al", "1b", 0, 0, 0.5], ["Cl", "6i", 0.1578, 0.8422, 0.7073]], "relaxed_in": "r²SCAN+rVV10", "starting_structure": "a calculated one from the Alexandria database"}, "ground_state": {"method": "r²SCAN+rVV10", "program": "our DFT code", "energy_above_hull_meV_per_atom": 20, "magnetic_order": "none"}, "notes_on_the_results": {"notes": ["Part of Al 3p lies far down, among the s bands, which pull its lower mark down to −14.9 eV, and can pull its centre too, which comes out at −9.03 eV, so neither is given as a value.", "The highest energy at which Cs 5p holds most of the states is −6.96 eV, and the next band begins 0.95 eV above that.", "The rest of the states lies in shells that aren't named, such as most elements' outer s, or in no orbital, as between the atoms. At the conduction-band bottom it is so large that the named shells are a poor description. Most metals' empty p shells aren't projected on, so their neighbours' counts and shares take in part of that weight.", "The remaining notes are on the crystal's structure and ground state.", "Another structure of this formula, one from the Materials Project in space group Fm-3m, lies 16 meV per atom below the crystal."]}, "run_times": {"this_property": ["Our DFT code, r²SCAN+rVV10 single point with density of states (10 atoms, 4×4×4 k-mesh, 9×9×9 k-mesh for the density of states): 17 s on 16 vCPUs (Intel Xeon)."]}}